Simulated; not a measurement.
{"formula": "CaTiSiO5", "space_group": "C2/c", "property": "point defect", "of": {"defect": "Nb on Ti's site"}, "method": {"name": "DD-RSH-CAM supercell at one k-point, with the atoms held where r²SCAN left them after a search in PBEsol, and corrected for its size", "program": "VASP 6.6.1, with our DFT code for the band gap and the permittivities, and pydefect 0.10.1 for the correction", "known_error": "Seventeen donors' levels were 0.19 eV from measured ones on average, but the six deeper than 0.1 eV were 0.4 off and the worst 1.7."}, "notes": ["Charges from +1 to −1 were calculated, in a supercell of 80 atoms whose images lie 9.9 Å apart. There, at one mean-value k-point, away from Γ, VASP relaxed ten defect structures with PBEsol, and then, with r²SCAN, the best at each charge that the defect held. A relaxation stops, often at its first step in the second functional, once it is predicted to gain under 4 meV more in the first or 8 meV in the second, and that gain is counted. One that runs out of steps may have up to 50 meV left. The size correction (after Kumagai and Oba) uses a static permittivity of 13 to 191 by axis.", "Only the nearest neighbours are listed, so longer bonds may be left out.", "The remaining notes are on the crystal's structure and ground state.", "A measured crystal that otherwise matches it is reported with a distortion to a lower symmetry, which the calculated one lacks.", "In a wide-gap oxide of Ti, V, Nb, Ta, Mo or W, the gap in r²SCAN is typically 0 to 15% below the measured edge of absorption, by our tests."], "caution": "Some of these results are doubtful; see the notes after them.", "structure": {"cell": {"a": 6.574, "b": 8.697, "c": 7.038, "beta": 113.81}, "sites": [["Ca", "4e", 0, 0.3296, 0.25], ["Ti", "4a", 0, 0, 0], ["Si", "4e", 0, 0.681, 0.25], ["O", "4e", 0, 0.0702, 0.25], ["O", "8f", 0.1013, 0.2125, 0.6169], ["O", "8f", 0.1853, 0.4352, 0.9102]], "relaxed_in": "r²SCAN", "starting_structure": "a calculated one from the Materials Project"}, "values": {"host_band_gap_eV": 6.35, "stable_charges": [1, 0], "further_charges_may_be_stable": true, "transition_levels": [{"charges": "+1/0", "above_valence_band_eV": 4.7, "below_conduction_band_eV": 1.65}]}, "ground_state": {"method": "r²SCAN", "program": "our DFT code", "energy_above_hull_meV_per_atom": 0, "magnetic_order": "none"}, "notes_on_the_results": {"notes": ["VASP then ran DD-RSH-CAM on three of the defect's structures and on the perfect cell, with the atoms held. Those are the states that were stable in r²SCAN or might become so, with any other spin that lay lowest in PBEsol but that neither of the two could hold, and the hybrid hasn't tested any other charge. The valence-band top is the perfect cell's highest level, moved by r²SCAN's step from its k-point to the true top, and the gap of 6.4 eV is DD-RSH-CAM's by our DFT code. DD-RSH-CAM's share of exact exchange falls from 100% at short range to 24% at long range, which is the inverse of the crystal's electronic permittivity, and is half way between at 0.3 Å. Where a band edge is made of d levels whose shell isn't full, DD-RSH-CAM's gap can be far too wide: by 1 to 3 eV in the monoxides from MnO to NiO (Liu et al., 2020, J. Phys.: Condens. Matter 32, 015502). In our tests it is 0.7 eV too wide in TiO₂, whose shell is empty, and in LiCoO₂, whose cobalt has no moment, it is 6.5 eV where HSE06 gives 4.2.", "As the Fermi level rises through the gap, the defect's charge goes from +1 to 0. (+1/0) lies 4.70 eV above the valence-band top and 1.65 eV below the conduction-band bottom. No negative state was found to be stable in the gap (but no starting structure put a second electron into the first one's distortion).", "Counting from the valence-band top, the study from r²SCAN's energies, in HSE06's gap of 4.7 eV, has (+1/0) at 3.79 eV. That puts (+1/0) 0.89 eV below HSE06's conduction-band bottom. That study's energy at a charge of 0 isn't plain r²SCAN's, whose self-interaction tends to spread a carrier. The trapped electron's energy is taken from its orbital, as calculated in the same structure without that carrier.", "At a charge of +1, it has 6 O at 1.90 to 2.05 Å, where Ti had 6 O at 1.86 to 2.02 Å. At a charge of 0, with one unpaired electron and 88% of the atoms' spin on one Nb, it has 6 O at 1.93 to 2.13 Å, where Ti had 6 O at 1.86 to 2.02 Å.", "With self-interaction taken out, the study in r²SCAN traps an electron 0.89 eV from the conduction-band bottom, at a charge of 0. Methods can differ by half an eV or more on such a carrier, even on one structure.", "Where Nb has a partly filled d or f shell, its levels are less sure, since its structures and spins come from semilocal functionals, and a hybrid too can misplace such a shell. At a charge of −1 the extra electrons spread widely from each of the search's usual starting structures that settled in PBEsol, whose conduction band lies too low. A DX centre isn't ruled out."]}, "run_times": {"this_property": ["Our DFT code, r²SCAN DFPT permittivity and Born charges with their ground state (16 atoms, 48 k-points, further k-points of its own for the field's response): 12 s on 16 vCPUs (AMD EPYC).", "Our DFT code, RPA@r²SCAN dielectric matrix at one q-point with its ground state (16 atoms, 3 k-points, 768 empty bands, 150 eV screening cutoff): 13 s on 16 vCPUs (Intel Xeon).", "Our DFT code, DD-RSH-CAM single point (16 atoms, 30 k-points): 47 s on 16 vCPUs (Intel Xeon).", "Our DFT code, DD-RSH-CAM's screened stand-in single point with band energies (16 atoms, 30 k-points, bands at 5 k-points): 41 s on 16 vCPUs (AMD EPYC).", "Our DFT code, r²SCAN single point (16 atoms, 48 k-points): 8 s on 4 vCPUs (AMD EPYC).", "Our DFT code, HSE06 single point with band energies (16 atoms, 30 k-points, bands at 5 k-points): 61 s on 16 vCPUs (AMD EPYC).", "Our DFT code, r²SCAN single point with band energies (16 atoms, 120 k-points, bands at 4 k-points): 12 s on 4 vCPUs (AMD EPYC).", "Our DFT code, r²SCAN DFPT Γ-point phonons, permittivity and Born charges with their ground state (16 atoms, 48 k-points, further k-points of its own for the field's response): 27 s on 16 vCPUs (AMD EPYC).", "Our DFT code, r²SCAN DFPT Γ-point phonons with their ground state (16 atoms, 245 k-points): 56 s on 16 vCPUs (AMD EPYC).", "pydefect, finite-size charge corrections, 17 runs: 3 to 5 s each on 4 vCPUs (AMD EPYC), summing to 69 s.", "Its runs, timed or not, include those on the perfect crystal, and the semilocal search for the defect's structures."]}}